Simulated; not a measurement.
{"formula": "KBe2ScCl8", "space_group": "R-3", "property": "effective masses", "method": {"name": "r²SCAN+rVV10 without spin–orbit coupling or phonons, as the bare bands' conductivity masses, averaged over each edge's carriers at 300 K", "program": "The DFT code and BoltzTraP2 26.3.1"}, "notes": ["A carrier's mass is the harmonic mean over directions.", "The distance to the next band is the least at one k-point, among the states within 0.1 eV of the edge.", "Values are capped at 50 mₑ. A heavier mass is only rough, and the interpolation's noise can make it far too light.", "Coordinates of k are in the reciprocal axes of the conventional cell.", "The remaining notes are on the crystal's structure and ground state.", "The gap of a halide in r²SCAN+rVV10 is typically 25 to 35% too narrow, by our tests."], "caution": "Some of these results are doubtful; see the notes after them.", "structure": {"cell": {"a": 5.987, "c": 26.21}, "sites": [["K", "3a", 0, 0, 0], ["Be", "6c", 0, 0, 0.2497], ["Sc", "3b", 0, 0, 0.5], ["Cl", "6c", 0, 0, 0.3233], ["Cl", "18f", 0.0089, 0.3434, 0.8891]], "relaxed_in": "r²SCAN+rVV10", "starting_structure": "a calculated one from the Alexandria database"}, "values": {"electron_mass_mₑ": 7.9, "electron_masses_by_direction_mₑ": {"in the ab plane": 5.5, "along c": "over 50"}, "electron_density_of_states_mass_mₑ": 15, "effective_density_of_conduction_states_at_300_K_per_cm3": 1.4e+21, "conduction_bottom_at": "zone-boundary point k = (0, 0.5, 1)", "distance_to_the_next_conduction_band_eV": 0.0, "hole_mass_mₑ": 5.1, "hole_masses_by_direction_mₑ": {"in the ab plane": 3.5, "along c": "over 50"}, "hole_density_of_states_mass_mₑ": 9.4, "effective_density_of_valence_states_at_300_K_per_cm3": 7.2e+20, "valence_top_at": "near k = (0.33, 0.34, 0.18)", "distance_to_the_next_valence_band_eV": 0.19}, "ground_state": {"method": "r²SCAN+rVV10", "program": "dft", "energy_above_hull_meV_per_atom": 38, "magnetic_order": "none"}, "notes_on_the_results": {"notes": ["Electrons, whose edge lies at the zone-boundary point k = (0, 0.5, 1): 5.48 mₑ in the ab plane and 68 along c, with a harmonic mean of 7.90. Their density-of-states mass, with all bands and valleys, is 14.6 mₑ. At the edge's own wavevector, the next band lies 0.15 eV higher. Among the states within 0.1 eV of the edge, that vertical distance falls to zero.", "Holes, whose edge lies at a point near k = (0.33, 0.34, 0.18): 3.49 mₑ in the ab plane and 94 along c, with a harmonic mean of 5.14. Their density-of-states mass, with all bands and valleys, is 9.36 mₑ. At the edge's own wavevector, the next band lies 0.48 eV lower. Among the states within 0.1 eV of the edge, that vertical distance falls to about 0.19 eV."], "on_the_method": {"known_error": "We have no test on bands as narrow as its electrons' and holes', whose masses depend strongly on the functional, and whose real carriers often hop as small polarons."}}, "run_times": {"this_property": ["r²SCAN+rVV10 single point with band energies, 3 runs (12 atoms, 32 k-points): from 6 s (bands at 1 k-point) to 15 s (bands at 35 k-points) on 4 vCPUs (Intel Xeon), summing to 30 s.", "r²SCAN+rVV10 single point with band energies, 3 runs (12 atoms, 32 k-points): from 8 s (bands at 248 k-points) to 24 s (bands at 320 k-points) on 16 vCPUs (Intel Xeon), summing to 48 s.", "BoltzTraP2, band interpolation and Boltzmann transport (12 atoms, 5 bands, 271 irreducible k-points): 6 s on 4 vCPUs (Intel Xeon).", "Together these used 15 vCPU-minutes."]}}